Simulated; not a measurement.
{"formula": "LaS2", "space_group": "Pnma", "property": "vacancy", "of": {"defect": "La vacancy", "charge": 0}, "method": {"name": "r²SCAN supercell, relaxed in a fixed cell", "program": "dft", "known_error": "In 25 pure metals the vacancy's energy was 0.3 eV from the measured one on average and up to 1.1 eV off, and five vacancies other than O's in compounds with a gap were 0.2 to 1.1 eV too low; no alloy or metallic compound was checked, and of magnetic compounds only two oxides, whose O vacancies were 0.3 and 0.9 eV too high."}, "notes": ["It is in a supercell of 96 atoms that repeats every 11.7 Å.", "In the compound the chemical potential of La is at most its element's, and wherever it is lower, the vacancy costs less by as much.", "This functional tends to spread holes that may really be localised, with a distortion and a deep level, and no starting structure was made to localise a single one.", "Only the neutral defect was calculated, though in a crystal with a gap a charged one may cost less."], "caution": "Some of these results are doubtful; see the notes after them.", "values": {"formation_energy_with_its_atom_put_in_its_element_eV": 8.62, "the_same_with_no_atom_moved_eV": 9.39, "element_as": "double hcp La (space group P6_3/mmc)", "change_of_net_moment_muB": null}, "structure": {"cell": {"a": 8.183, "b": 16.423, "c": 4.165}, "sites": [["La", "8d", 0.13, 0.1117, 0.216], ["S", "4c", 0.0995, 0.25, 0.6592], ["S", "4c", 0.3939, 0.25, 0.143], ["S", "8d", 0.1255, 0.5672, 0.2378]], "relaxed_in": "r²SCAN", "starting_structure": "a measured one from the Crystallography Open Database"}, "ground_state": {"method": "r²SCAN", "program": "dft", "energy_above_hull_meV_per_atom": 0, "magnetic_order": "none"}, "notes_on_the_results": {"notes": ["In the unrelaxed cell, electrons or holes crowd the bands, for which our own rough estimate has taken 0.42 eV off. Without such corrections, relaxing gains 0.99 eV.", "Relaxing moves the nearest atoms: 9 S by between 0.07 Å inwards and 0.22 Å outwards.", "It has no moment in this cell, where both spins share an odd number of electrons equally, though a lone vacancy would have at least one unpaired. The crystal's gap in r²SCAN is 0.92 eV, and the vacancy leaves 3.0 holes in the valence band or near it. Electrons or holes crowd the band of so small a cell, and an estimate of that, 0.26 eV, has been taken off the energy. Even so, the vacancy's energy can lie 0.5 eV from a lone one's.", "A learned potential (PET-OMat) gave DFT its first guess. It also pushed the atoms around this vacancy to look for other minima, and the lowest that it reached in that way led DFT to the same energy as another starting structure. Eight further starting structures for DFT had a new bond between two of the vacancy's anions, or one anion moved into the empty site. Those gave no clearly lower form. Also relaxed: the same site from a starting structure with bonded anions, 0.26 eV higher (its largest move is S's 1.04 Å and its shortest new contact is S–S at 2.09 Å); the same site from a starting structure with an anion in the empty site, 0.44 eV higher (its largest move is S's 1.20 Å and its shortest new contact is S–S at 2.10 Å); the same site from a starting structure with an anion in the empty site, 0.58 eV higher (its largest move is S's 1.04 Å and its shortest new contact is S–S at 2.09 Å); the same site from a starting structure with an anion in the empty site, 0.62 eV higher; the same site from a starting structure with an anion in the empty site, 0.81 eV higher. A hybrid might put the form with bonded anions lowest, since a functional without exact exchange favours holes that are spread out. HSE with 34.5% exact exchange and spin–orbit coupling puts the Te–Te pair of CdTe's Cd vacancy 0.52 eV under the tetrahedral form (Kavanagh et al., arXiv:2103.00984).", "The remaining notes are on the crystal's structure and ground state.", "At its size, the gap in r²SCAN is typically 20 to 40% too narrow, by our tests, and can be under half the real one."]}, "run_times": {"this_property": ["The learned potential PET-OMat, relaxations of a supercell with a vacancy (95 atoms, 1 defect position): 63 s on 16 vCPUs (AMD EPYC).", "r²SCAN relaxation in a fixed cell, 11 runs (4 k-points): from 40 s (95 atoms, 5 steps) to 3.2 min (95 atoms, 14 steps) on 16 vCPUs, summing to 20 min.", "r²SCAN single point, 24 runs: from 9 s (24 atoms, 128 k-points) to 9.9 min (95 atoms, 32 k-points) on 16 vCPUs, summing to 55 min.", "r²SCAN single point (24 atoms, 16 k-points): 15 s on 4 vCPUs (Intel Xeon).", "Together these used 20 vCPU-hours.", "Its runs, timed or not, include those on the perfect crystal, but not any shared ones behind its element's energy."]}}